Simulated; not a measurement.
{"material": "amorphous Hf₀.₈Zn₀.₂O₁.₈ on GaN", "family": "amorphous insulators on GaN and silicon carbide", "design": {"channel": "GaN", "host": "Hf", "guest": "Zn", "share": 0.2, "nitrogen": 0}, "what": "one periodic stack of amorphous Hf₀.₈Zn₀.₂O₁.₈ and GaN(0001), with two interfaces", "formula": "Ga120Hf32Zn8H18N120O81", "method": "Quenched from the melt with the learned potential PET-MAD, and partly relaxed in r²SCAN with the channel's inner planes held. The barriers use this stack's line-up, HSE06 edges for the channel, and dielectric-dependent PBE0 edges for the vibrating glass. The channel is two mirrored halves, whose backs are capped with hydrogen and face each other across a gap.", "check_against_measurements": {"summary": "Barriers for holes were compared with 18 photoemission values from three groups, mostly of simple oxides on GaN. A change of insulator within one group's values was 0.63 eV off, against 1.03 eV for predicting no change, but among the metal oxides alone it was hardly better than predicting no change. Barriers for electrons failed the same check (1.6 eV off, no better than no change), and oxynitrides, the interface's own dipole and the other properties are unchecked.", "properties": {"barrier for holes": {"bar": "missed, with an error in a change of 0.63 eV, where 0.5 was allowed and predicting no change gives 1.03", "least_change_taken_as_resolved": "0.65 eV"}}, "failed": {"barrier for electrons": "an error in a change of 1.63 eV, against a bar of 0.50 and 1.60 for predicting no change"}}, "known_limit": "Against 12 measured cases on GaN and SiC, ten of this method's conduction edges were within about 0.8 eV, as often high as low. MgO's was about 3 eV too low, and that of an oxide of Al and Ti 1.5 eV too high. So a change in the barrier for electrons between insulators was no better than predicting none.", "caveats": ["By our own rule, a cell is partly crystallised if its cations' strongest Bragg peak is over half a perfect crystal's. Glassy ones have 0.15 to 0.4 of it, and some lie between.", "The hybrid's gaps of these glasses can miss those of real films by about 2 eV either way. Silica's is 9.9 eV against a measured 8.9 (Afanas'ev and Stesmans, 2000), and MgO's barriers on GaN are 2.3 eV for holes and 0.1 for electrons, against a measured 1.2 and 2.8 (Supardan and colleagues, 2019)."], "against_photoemission": "This very pair wasn't compared. In the check's HfO₂ on GaN, the barrier for holes is 0.31 eV above the median of 2 series of measurements (whose values span 1.3 eV). This design may miss by another amount.", "quench_ps": 13.8, "partly_crystallised": false, "strongest_bragg_peak_of_the_cations": 0.409, "barriers_ev": {"electrons": 1.557, "holes": 1.17}, "r2scan_gap_at_one_k_point_ev": 2.363, "largest_force_left_ev_angstrom": 0.104, "structure_from_learned_potential": {"lattice_angstrom": [[9.567, 5.524, 0.0], [-9.567, 5.524, 0.0], [0.0, 0.0, 44.666]], "sites_fractional": [["Ga", 0.9987, 0.4956, 0.6264], ["Ga", 0.1666, 0.8298, 0.6252], ["Ga", 0.0042, 0.0013, 0.629], ["Ga", 0.1709, 0.3336, 0.6271], ["Ga", 0.3326, 0.6636, 0.6281], ["Ga", 0.338, 0.165, 0.6288], ["Ga", 0.5014, 0.4994, 0.6291], ["Ga", 0.6688, 0.8276, 0.629], ["Ga", 0.4991, 0.9929, 0.6285], ["Ga", 0.6661, 0.3256, 0.6292], ["Ga", 0.8354, 0.6661, 0.6252], ["Ga", 0.837, 0.1618, 0.6283], ["N", 0.1659, 0.6628, 0.613], ["N", 0.3349, 0.9973, 0.6134], ["N", 0.172, 0.1664, 0.6138], ["N", 0.3368, 0.5, 0.6136], ["N", 0.5023, 0.8286, 0.6142], ["N", 0.5025, 0.3325, 0.6151], ["N", 0.6666, 0.6628, 0.6132], ["N", 0.8354, 0.9954, 0.6143], ["N", 0.6681, 0.1599, 0.6143], ["N", 0.8299, 0.4943, 0.6134], ["N", 0.002, 0.835, 0.6129], ["N", 0.0011, 0.3301, 0.6136], ["Ga", 0.1668, 0.666, 0.5695], ["Ga", 0.3342, 0.0003, 0.5698], ["Ga", 0.1675, 0.1664, 0.5702], ["Ga", 0.3341, 0.5002, 0.5701], ["Ga", 0.5006, 0.8328, 0.5704], ["Ga", 0.5005, 0.3335, 0.5707], ["Ga", 0.6659, 0.6662, 0.5698], ["Ga", 0.8336, 0.9992, 0.5704], ["Ga", 0.6669, 0.1657, 0.5705], ["Ga", 0.8322, 0.4986, 0.5698], ["Ga", 0.0003, 0.8344, 0.5695], ["Ga", 0.9999, 0.3324, 0.5699], ["N", 0.0, 0.5, 0.5557], ["N", 0.1667, 0.8333, 0.5557], ["N", 0.0, 0.0, 0.5557], ["N", 0.1667, 0.3333, 0.5557], ["N", 0.3333, 0.6667, 0.5557], ["N", 0.3333, 0.1667, 0.5557], ["N", 0.5, 0.5, 0.5557], ["N", 0.6667, 0.8333, 0.5557], ["N", 0.5, 0.0, 0.5557], ["N", 0.6667, 0.3333, 0.5557], ["N", 0.8333, 0.6667, 0.5557], ["N", 0.8333, 0.1667, 0.5557], ["Ga", 0.0, 0.5, 0.5119], ["Ga", 0.1667, 0.8333, 0.5119], ["Ga", 0.0, 0.0, 0.5119], ["Ga", 0.1667, 0.3333, 0.5119], ["Ga", 0.3333, 0.6667, 0.5119], ["Ga", 0.3333, 0.1667, 0.5119], ["Ga", 0.5, 0.5, 0.5119], ["Ga", 0.6667, 0.8333, 0.5119], ["Ga", 0.5, 0.0, 0.5119], ["Ga", 0.6667, 0.3333, 0.5119], ["Ga", 0.8333, 0.6667, 0.5119], ["Ga", 0.8333, 0.1667, 0.5119], ["N", 0.1667, 0.6667, 0.4975], ["N", 0.3333, 1.0, 0.4975], ["N", 0.1667, 0.1667, 0.4975], ["N", 0.3333, 0.5, 0.4975], ["N", 0.5, 0.8333, 0.4975], ["N", 0.5, 0.3333, 0.4975], ["N", 0.6667, 0.6667, 0.4975], ["N", 0.8333, 1.0, 0.4975], ["N", 0.6667, 0.1667, 0.4975], ["N", 0.8333, 0.5, 0.4975], ["N", 0.0, 0.8333, 0.4975], ["N", 1.0, 0.3333, 0.4975], ["Ga", 0.1667, 0.6667, 0.4537], ["Ga", 0.3333, 1.0, 0.4537], ["Ga", 0.1667, 0.1667, 0.4537], ["Ga", 0.3333, 0.5, 0.4537], ["Ga", 0.5, 0.8333, 0.4537], ["Ga", 0.5, 0.3333, 0.4537], ["Ga", 0.6667, 0.6667, 0.4537], ["Ga", 0.8333, 1.0, 0.4537], ["Ga", 0.6667, 0.1667, 0.4537], ["Ga", 0.8333, 0.5, 0.4537], ["Ga", 0.0, 0.8333, 0.4537], ["Ga", 1.0, 0.3333, 0.4537], ["N", 0.0, 0.5, 0.4394], ["N", 0.1667, 0.8333, 0.4394], ["N", 0.0, 0.0, 0.4394], ["N", 0.1667, 0.3333, 0.4394], ["N", 0.3333, 0.6667, 0.4394], ["N", 0.3333, 0.1667, 0.4394], ["N", 0.5, 0.5, 0.4394], ["N", 0.6667, 0.8333, 0.4394], ["N", 0.5, 0.0, 0.4394], ["N", 0.6667, 0.3333, 0.4394], ["N", 0.8333, 0.6667, 0.4394], ["N", 0.8333, 0.1667, 0.4394], ["Ga", 0.0, 0.5, 0.3956], ["Ga", 0.1667, 0.8333, 0.3956], ["Ga", 0.0, 0.0, 0.3956], ["Ga", 0.1667, 0.3333, 0.3956], ["Ga", 0.3333, 0.6667, 0.3956], ["Ga", 0.3333, 0.1667, 0.3956], ["Ga", 0.5, 0.5, 0.3956], ["Ga", 0.6667, 0.8333, 0.3956], ["Ga", 0.5, 0.0, 0.3956], ["Ga", 0.6667, 0.3333, 0.3956], ["Ga", 0.8333, 0.6667, 0.3956], ["Ga", 0.8333, 0.1667, 0.3956], ["N", 0.1667, 0.6667, 0.3813], ["N", 0.3333, 1.0, 0.3813], ["N", 0.1667, 0.1667, 0.3813], ["N", 0.3333, 0.5, 0.3813], ["N", 0.5, 0.8333, 0.3813], ["N", 0.5, 0.3333, 0.3813], ["N", 0.6667, 0.6667, 0.3813], ["N", 0.8333, 1.0, 0.3813], ["N", 0.6667, 0.1667, 0.3813], ["N", 0.8333, 0.5, 0.3813], ["N", 0.0, 0.8333, 0.3813], ["N", 1.0, 0.3333, 0.3813], ["H", 0.3333, 1.0, 0.3584], ["H", 0.1667, 0.1667, 0.3584], ["H", 0.3333, 0.5, 0.3584], ["H", 0.5, 0.8333, 0.3584], ["H", 0.6667, 0.6667, 0.3584], ["H", 0.6667, 0.1667, 0.3584], ["H", 0.8333, 0.5, 0.3584], ["H", 0.0, 0.8333, 0.3584], ["H", 1.0, 0.3333, 0.3584], ["Ga", 0.0025, 0.5011, 0.0007], ["Ga", 0.1716, 0.8367, 0.9998], ["Ga", 0.0019, 0.0039, 0.0009], ["Ga", 0.1671, 0.3358, 0.0011], ["Ga", 0.336, 0.6702, 0.9975], ["Ga", 0.3355, 0.1738, 0.9997], ["Ga", 0.5023, 0.5037, 0.9994], ["Ga", 0.6717, 0.8357, 0.0003], ["Ga", 0.5042, 0.0027, 0.9998], ["Ga", 0.6664, 0.3332, 0.9997], ["Ga", 0.8382, 0.6654, 0.9995], ["Ga", 0.8359, 0.1697, 0.0037], ["N", 0.1707, 0.6696, 0.0135], ["N", 0.3376, 0.0051, 0.0135], ["N", 0.1692, 0.1713, 0.0151], ["N", 0.3362, 0.5051, 0.0137], ["N", 0.5021, 0.8333, 0.0136], ["N", 0.5017, 0.3385, 0.0143], ["N", 0.6713, 0.6684, 0.0135], ["N", 0.8348, 0.001, 0.0155], ["N", 0.6666, 0.1676, 0.0152], ["N", 0.8341, 0.4983, 0.0144], ["N", 0.0032, 0.8342, 0.0139], ["N", 0.0023, 0.3365, 0.0158], ["Ga", 0.1678, 0.6672, 0.0577], ["Ga", 0.3341, 0.0009, 0.0577], ["Ga", 0.1673, 0.1675, 0.0583], ["Ga", 0.3341, 0.5013, 0.0576], ["Ga", 0.4999, 0.8329, 0.0576], ["Ga", 0.5002, 0.3342, 0.0579], ["Ga", 0.6673, 0.6666, 0.0577], ["Ga", 0.8336, 0.9996, 0.0588], ["Ga", 0.666, 0.1668, 0.0585], ["Ga", 0.8331, 0.4995, 0.058], ["Ga", 0.0004, 0.8331, 0.0578], ["Ga", 0.0009, 0.3342, 0.0589], ["N", 0.0, 0.5, 0.0725], ["N", 0.1667, 0.8333, 0.0725], ["N", 0.0, 0.0, 0.0725], ["N", 0.1667, 0.3333, 0.0725], ["N", 0.3333, 0.6667, 0.0725], ["N", 0.3333, 0.1667, 0.0725], ["N", 0.5, 0.5, 0.0725], ["N", 0.6667, 0.8333, 0.0725], ["N", 0.5, 0.0, 0.0725], ["N", 0.6667, 0.3333, 0.0725], ["N", 0.8333, 0.6667, 0.0725], ["N", 0.8333, 0.1667, 0.0725], ["Ga", 0.0, 0.5, 0.1163], ["Ga", 0.1667, 0.8333, 0.1163], ["Ga", 0.0, 0.0, 0.1163], ["Ga", 0.1667, 0.3333, 0.1163], ["Ga", 0.3333, 0.6667, 0.1163], ["Ga", 0.3333, 0.1667, 0.1163], ["Ga", 0.5, 0.5, 0.1163], ["Ga", 0.6667, 0.8333, 0.1163], ["Ga", 0.5, 0.0, 0.1163], ["Ga", 0.6667, 0.3333, 0.1163], ["Ga", 0.8333, 0.6667, 0.1163], ["Ga", 0.8333, 0.1667, 0.1163], ["N", 0.1667, 0.6667, 0.1306], ["N", 0.3333, 1.0, 0.1306], ["N", 0.1667, 0.1667, 0.1306], ["N", 0.3333, 0.5, 0.1306], ["N", 0.5, 0.8333, 0.1306], ["N", 0.5, 0.3333, 0.1306], ["N", 0.6667, 0.6667, 0.1306], ["N", 0.8333, 1.0, 0.1306], ["N", 0.6667, 0.1667, 0.1306], ["N", 0.8333, 0.5, 0.1306], ["N", 0.0, 0.8333, 0.1306], ["N", 1.0, 0.3333, 0.1306], ["Ga", 0.1667, 0.6667, 0.1744], ["Ga", 0.3333, 1.0, 0.1744], ["Ga", 0.1667, 0.1667, 0.1744], ["Ga", 0.3333, 0.5, 0.1744], ["Ga", 0.5, 0.8333, 0.1744], ["Ga", 0.5, 0.3333, 0.1744], ["Ga", 0.6667, 0.6667, 0.1744], ["Ga", 0.8333, 1.0, 0.1744], ["Ga", 0.6667, 0.1667, 0.1744], ["Ga", 0.8333, 0.5, 0.1744], ["Ga", 0.0, 0.8333, 0.1744], ["Ga", 1.0, 0.3333, 0.1744], ["N", 0.0, 0.5, 0.1888], ["N", 0.1667, 0.8333, 0.1888], ["N", 0.0, 0.0, 0.1888], ["N", 0.1667, 0.3333, 0.1888], ["N", 0.3333, 0.6667, 0.1888], ["N", 0.3333, 0.1667, 0.1888], ["N", 0.5, 0.5, 0.1888], ["N", 0.6667, 0.8333, 0.1888], ["N", 0.5, 0.0, 0.1888], ["N", 0.6667, 0.3333, 0.1888], ["N", 0.8333, 0.6667, 0.1888], ["N", 0.8333, 0.1667, 0.1888], ["Ga", 0.0, 0.5, 0.2326], ["Ga", 0.1667, 0.8333, 0.2326], ["Ga", 0.0, 0.0, 0.2326], ["Ga", 0.1667, 0.3333, 0.2326], ["Ga", 0.3333, 0.6667, 0.2326], ["Ga", 0.3333, 0.1667, 0.2326], ["Ga", 0.5, 0.5, 0.2326], ["Ga", 0.6667, 0.8333, 0.2326], ["Ga", 0.5, 0.0, 0.2326], ["Ga", 0.6667, 0.3333, 0.2326], ["Ga", 0.8333, 0.6667, 0.2326], ["Ga", 0.8333, 0.1667, 0.2326], ["N", 0.1667, 0.6667, 0.2469], ["N", 0.3333, 1.0, 0.2469], ["N", 0.1667, 0.1667, 0.2469], ["N", 0.3333, 0.5, 0.2469], ["N", 0.5, 0.8333, 0.2469], ["N", 0.5, 0.3333, 0.2469], ["N", 0.6667, 0.6667, 0.2469], ["N", 0.8333, 1.0, 0.2469], ["N", 0.6667, 0.1667, 0.2469], ["N", 0.8333, 0.5, 0.2469], ["N", 0.0, 0.8333, 0.2469], ["N", 1.0, 0.3333, 0.2469], ["H", 0.3333, 1.0, 0.2698], ["H", 0.1667, 0.1667, 0.2698], ["H", 0.3333, 0.5, 0.2698], ["H", 0.5, 0.8333, 0.2698], ["H", 0.6667, 0.6667, 0.2698], ["H", 0.6667, 0.1667, 0.2698], ["H", 0.8333, 0.5, 0.2698], ["H", 0.0, 0.8333, 0.2698], ["H", 1.0, 0.3333, 0.2698], ["O", 0.3352, 0.1346, 0.7853], ["O", 0.3155, 0.6584, 0.6691], ["Hf", 0.2014, 0.2625, 0.8774], ["O", 0.4056, 0.6447, 0.7816], ["O", 0.8302, 0.157, 0.9074], ["Zn", 0.8347, 0.3216, 0.689], ["Hf", 0.9279, 0.4034, 0.8017], ["O", 0.5351, 0.8907, 0.9077], ["O", 0.6987, 0.2709, 0.7293], ["O", 0.5836, 0.408, 0.7898], ["Hf", 0.1587, 0.0103, 0.9357], ["O", 0.1402, 0.1001, 0.7231], ["O", 0.4275, 0.619, 0.8962], ["O", 0.149, 0.3787, 0.9056], ["Hf", 0.5771, 0.7278, 0.7565], ["Zn", 0.6199, 0.1338, 0.8215], ["Hf", 0.8194, 0.1035, 0.8625], ["Hf", 0.074, 0.7075, 0.7614], ["O", 0.8375, 0.1731, 0.9624], ["O", 0.3531, 0.1419, 0.6702], ["O", 0.182, 0.3442, 0.668], ["O", 0.1582, 0.6789, 0.9081], ["O", 0.7286, 0.2301, 0.7874], ["O", 0.831, 0.9508, 0.8808], ["O", 0.6855, 0.816, 0.6702], ["O", 0.8942, 0.4227, 0.9096], ["Hf", 0.9887, 0.6495, 0.692], ["O", 0.8475, 0.5268, 0.7751], ["Zn", 0.6903, 0.6762, 0.9412], ["O", 0.4595, 0.2608, 0.7304], ["O", 0.9171, 0.6225, 0.8818], ["O", 0.4589, 0.7135, 0.7196], ["Zn", 0.3417, 0.5068, 0.6911], ["O", 0.8055, 0.5547, 0.7152], ["Hf", 0.9512, 0.9288, 0.7458], ["O", 0.0407, 0.0327, 0.6701], ["O", 0.2769, 0.6585, 0.8439], ["O", 0.8355, 0.6449, 0.9581], ["O", 0.8465, 0.6801, 0.6666], ["O", 0.1078, 0.8629, 0.8473], ["O", 0.0817, 0.5374, 0.7722], ["Hf", 0.6597, 0.422, 0.7469], ["O", 0.8284, 0.7568, 0.8381], ["Zn", 0.7214, 0.8431, 0.8183], ["Hf", 0.3651, 0.8055, 0.7007], ["Hf", 0.3287, 0.4999, 0.9337], ["O", 0.8036, 0.2849, 0.8449], ["O", 0.6899, 0.6933, 0.7884], ["O", 0.3379, 0.6752, 0.9542], ["O", 0.6094, 0.0211, 0.7178], ["Hf", 0.3406, 0.8464, 0.9275], ["O", 0.016, 0.8266, 0.9157], ["O", 0.6021, 0.2117, 0.8943], ["Zn", 0.1127, 0.4198, 0.7474], ["Hf", 0.765, 0.1305, 0.7521], ["O", 0.083, 0.0782, 0.7782], ["O", 0.2219, 0.8422, 0.7867], ["O", 0.86, 0.1581, 0.6699], ["Hf", 0.5474, 0.535, 0.8788], ["O", 0.0004, 0.497, 0.9592], ["O", 0.9622, 0.251, 0.7758], ["O", 0.1119, 0.4097, 0.8175], ["O", 0.5179, 0.9836, 0.9584], ["Hf", 0.4223, 0.2867, 0.8179], ["Zn", 0.7271, 0.9777, 0.6926], ["Hf", 0.97, 0.6254, 0.9283], ["Hf", 0.1585, 0.9647, 0.806], ["O", 0.8872, 0.0611, 0.7269], ["O", 0.3312, 0.8604, 0.8765], ["O", 0.2938, 0.3516, 0.7903], ["O", 0.6964, 0.8479, 0.9581], ["O", 0.1456, 0.8185, 0.6674], ["O", 0.763, 0.7975, 0.728], ["O", 0.6473, 0.4641, 0.8462], ["Hf", 0.7561, 0.3953, 0.8768], ["O", 0.3348, 0.9725, 0.7157], ["O", 0.7136, 0.701, 0.8979], ["O", 0.9601, 0.5695, 0.8283], ["O", 0.1888, 0.8447, 0.9576], ["O", 0.1608, 0.3647, 0.9603], ["O", 0.034, 0.8281, 0.723], ["Hf", 0.327, 0.5382, 0.8172], ["O", 0.9651, 0.32, 0.7174], ["O", 0.8641, 0.0408, 0.8207], ["O", 0.4654, 0.15, 0.8372], ["O", 0.1998, 0.1492, 0.8335], ["Hf", 0.5031, 0.2654, 0.928], ["O", 0.0274, 0.2262, 0.8568], ["Hf", 0.0464, 0.209, 0.698], ["O", 0.3717, 0.4078, 0.8476], ["Hf", 0.6858, 0.6501, 0.6951], ["O", 0.2312, 0.3655, 0.7265], ["O", 0.0219, 0.02, 0.9609], ["O", 0.5339, 0.679, 0.8409], ["Hf", 0.4689, 0.7895, 0.8668], ["O", 0.9745, 0.4955, 0.6675], ["Hf", 0.9784, 0.3262, 0.9336], ["Hf", 0.6906, 0.0036, 0.9369], ["O", 0.64, 0.4485, 0.9052], ["O", 0.6761, 0.9343, 0.7698], ["O", 0.5102, 0.5203, 0.6709], ["Hf", 0.7709, 0.5935, 0.8108], ["O", 0.4997, 0.524, 0.9572], ["O", 0.6101, 0.9769, 0.8465], ["O", 0.1568, 0.6839, 0.7201], ["O", 0.3285, 0.1836, 0.9584], ["Hf", 0.1214, 0.6998, 0.8614], ["Hf", 0.1869, 0.9927, 0.6916], ["Hf", 0.2902, 0.241, 0.7528], ["O", 0.6327, 0.3051, 0.9598], ["Hf", 0.906, 0.825, 0.8789], ["O", 0.5743, 0.5429, 0.7338], ["Hf", 0.5239, 0.1427, 0.7014], ["Hf", 0.0567, 0.2007, 0.8107], ["O", 0.4791, 0.9675, 0.6694], ["Zn", 0.4341, 0.0616, 0.8752], ["O", 0.1349, 0.0863, 0.8971], ["O", 0.6575, 0.2846, 0.6699], ["O", 0.3849, 0.3634, 0.9057], ["O", 0.9786, 0.8161, 0.7816], ["O", 0.3573, 0.0409, 0.9173]]}, "structure_after_r2scan": {"lattice_angstrom": [[9.567, 5.524, 0.0], [-9.567, 5.524, 0.0], [0.0, 0.0, 44.666]], "sites_fractional": [["Ga", 0.9957, 0.4958, 0.627], ["Ga", 0.1637, 0.8299, 0.6258], ["Ga", 0.001, 0.001, 0.629], ["Ga", 0.1669, 0.3324, 0.627], ["Ga", 0.3293, 0.6626, 0.6282], ["Ga", 0.3345, 0.1643, 0.629], ["Ga", 0.498, 0.4992, 0.6291], ["Ga", 0.6659, 0.828, 0.6288], ["Ga", 0.4953, 0.9922, 0.629], ["Ga", 0.6625, 0.325, 0.6291], ["Ga", 0.8317, 0.6661, 0.6253], ["Ga", 0.8341, 0.1615, 0.6282], ["N", 0.1629, 0.6628, 0.6133], ["N", 0.3319, 0.997, 0.6135], ["N", 0.169, 0.1658, 0.6139], ["N", 0.3332, 0.499, 0.6136], ["N", 0.4988, 0.8282, 0.6143], ["N", 0.4992, 0.3321, 0.6151], ["N", 0.6634, 0.6628, 0.6132], ["N", 0.8329, 0.9953, 0.6141], ["N", 0.6648, 0.1593, 0.6145], ["N", 0.8272, 0.4944, 0.6136], ["N", 0.9994, 0.8347, 0.6131], ["N", 0.9981, 0.3307, 0.6136], ["Ga", 0.1664, 0.6661, 0.5697], ["Ga", 0.3338, 0.0002, 0.57], ["Ga", 0.1673, 0.1664, 0.5703], ["Ga", 0.3338, 0.5002, 0.5701], ["Ga", 0.5002, 0.833, 0.5705], ["Ga", 0.5, 0.3335, 0.5708], ["Ga", 0.6656, 0.6662, 0.5699], ["Ga", 0.8334, 0.9992, 0.5704], ["Ga", 0.6664, 0.1654, 0.5706], ["Ga", 0.832, 0.4987, 0.5699], ["Ga", 0.0001, 0.8344, 0.5696], ["Ga", 0.9997, 0.3328, 0.57], ["N", 0.0, 0.5, 0.5557], ["N", 0.1667, 0.8333, 0.5557], ["N", 0.0, 0.0, 0.5557], ["N", 0.1667, 0.3333, 0.5557], ["N", 0.3333, 0.6667, 0.5557], ["N", 0.3333, 0.1667, 0.5557], ["N", 0.5, 0.5, 0.5557], ["N", 0.6667, 0.8333, 0.5557], ["N", 0.5, 0.0, 0.5557], ["N", 0.6667, 0.3333, 0.5557], ["N", 0.8333, 0.6667, 0.5557], ["N", 0.8333, 0.1667, 0.5557], ["Ga", 0.0, 0.5, 0.5119], ["Ga", 0.1667, 0.8333, 0.5119], ["Ga", 0.0, 0.0, 0.5119], ["Ga", 0.1667, 0.3333, 0.5119], ["Ga", 0.3333, 0.6667, 0.5119], ["Ga", 0.3333, 0.1667, 0.5119], ["Ga", 0.5, 0.5, 0.5119], ["Ga", 0.6667, 0.8333, 0.5119], ["Ga", 0.5, 0.0, 0.5119], ["Ga", 0.6667, 0.3333, 0.5119], ["Ga", 0.8333, 0.6667, 0.5119], ["Ga", 0.8333, 0.1667, 0.5119], ["N", 0.1667, 0.6667, 0.4975], ["N", 0.3333, 1.0, 0.4975], ["N", 0.1667, 0.1667, 0.4975], ["N", 0.3333, 0.5, 0.4975], ["N", 0.5, 0.8333, 0.4975], ["N", 0.5, 0.3333, 0.4975], ["N", 0.6667, 0.6667, 0.4975], ["N", 0.8333, 1.0, 0.4975], ["N", 0.6667, 0.1667, 0.4975], ["N", 0.8333, 0.5, 0.4975], ["N", 0.0, 0.8333, 0.4975], ["N", 1.0, 0.3333, 0.4975], ["Ga", 0.1667, 0.6667, 0.4537], ["Ga", 0.3333, 1.0, 0.4537], ["Ga", 0.1667, 0.1667, 0.4537], ["Ga", 0.3333, 0.5, 0.4537], ["Ga", 0.5, 0.8333, 0.4537], ["Ga", 0.5, 0.3333, 0.4537], ["Ga", 0.6667, 0.6667, 0.4537], ["Ga", 0.8333, 1.0, 0.4537], ["Ga", 0.6667, 0.1667, 0.4537], ["Ga", 0.8333, 0.5, 0.4537], ["Ga", 0.0, 0.8333, 0.4537], ["Ga", 1.0, 0.3333, 0.4537], ["N", 0.0, 0.5, 0.4394], ["N", 0.1667, 0.8333, 0.4394], ["N", 0.0, 0.0, 0.4394], ["N", 0.1667, 0.3333, 0.4394], ["N", 0.3333, 0.6667, 0.4394], ["N", 0.3333, 0.1667, 0.4394], ["N", 0.5, 0.5, 0.4394], ["N", 0.6667, 0.8333, 0.4394], ["N", 0.5, 0.0, 0.4394], ["N", 0.6667, 0.3333, 0.4394], ["N", 0.8333, 0.6667, 0.4394], ["N", 0.8333, 0.1667, 0.4394], ["Ga", 0.0, 0.5, 0.3956], ["Ga", 0.1667, 0.8333, 0.3956], ["Ga", 0.0, 0.0, 0.3956], ["Ga", 0.1667, 0.3333, 0.3956], ["Ga", 0.3333, 0.6667, 0.3956], ["Ga", 0.3333, 0.1667, 0.3956], ["Ga", 0.5, 0.5, 0.3956], ["Ga", 0.6667, 0.8333, 0.3956], ["Ga", 0.5, 0.0, 0.3956], ["Ga", 0.6667, 0.3333, 0.3956], ["Ga", 0.8333, 0.6667, 0.3956], ["Ga", 0.8333, 0.1667, 0.3956], ["N", 0.1667, 0.6667, 0.3813], ["N", 0.3333, 1.0, 0.3813], ["N", 0.1667, 0.1667, 0.3813], ["N", 0.3333, 0.5, 0.3813], ["N", 0.5, 0.8333, 0.3813], ["N", 0.5, 0.3333, 0.3813], ["N", 0.6667, 0.6667, 0.3813], ["N", 0.8333, 1.0, 0.3813], ["N", 0.6667, 0.1667, 0.3813], ["N", 0.8333, 0.5, 0.3813], ["N", 0.0, 0.8333, 0.3813], ["N", 1.0, 0.3333, 0.3813], ["H", 0.3333, 1.0, 0.3584], ["H", 0.1667, 0.1667, 0.3584], ["H", 0.3333, 0.5, 0.3584], ["H", 0.5, 0.8333, 0.3584], ["H", 0.6667, 0.6667, 0.3584], ["H", 0.6667, 0.1667, 0.3584], ["H", 0.8333, 0.5, 0.3584], ["H", 0.0, 0.8333, 0.3584], ["H", 1.0, 0.3333, 0.3584], ["Ga", 0.0013, 0.5019, 0.0007], ["Ga", 0.1707, 0.8378, 0.9998], ["Ga", 0.0012, 0.0044, 0.0012], ["Ga", 0.1658, 0.3365, 0.001], ["Ga", 0.335, 0.6711, 0.9976], ["Ga", 0.3347, 0.1747, 0.9998], ["Ga", 0.5009, 0.5043, 0.9994], ["Ga", 0.6709, 0.8367, 0.0001], ["Ga", 0.5038, 0.0036, 0.9997], ["Ga", 0.6651, 0.3337, 0.9996], ["Ga", 0.8369, 0.6663, 0.9997], ["Ga", 0.8352, 0.1702, 0.0035], ["N", 0.1699, 0.6705, 0.0136], ["N", 0.3374, 0.0061, 0.0135], ["N", 0.1686, 0.1722, 0.0152], ["N", 0.3352, 0.5058, 0.0137], ["N", 0.5015, 0.8342, 0.0136], ["N", 0.501, 0.3393, 0.0143], ["N", 0.6701, 0.6692, 0.0135], ["N", 0.834, 0.0016, 0.0155], ["N", 0.6663, 0.1686, 0.0151], ["N", 0.8331, 0.499, 0.0144], ["N", 0.0025, 0.8347, 0.0141], ["N", 0.0013, 0.3373, 0.0158], ["Ga", 0.1677, 0.6673, 0.0576], ["Ga", 0.3341, 0.0011, 0.0576], ["Ga", 0.1673, 0.1677, 0.0583], ["Ga", 0.3339, 0.5013, 0.0576], ["Ga", 0.4998, 0.833, 0.0575], ["Ga", 0.5, 0.3342, 0.0578], ["Ga", 0.6671, 0.6668, 0.0576], ["Ga", 0.8334, 0.9997, 0.0587], ["Ga", 0.6659, 0.1669, 0.0584], ["Ga", 0.833, 0.4995, 0.0579], ["Ga", 0.0003, 0.8332, 0.0578], ["Ga", 0.0006, 0.3343, 0.0588], ["N", 0.0, 0.5, 0.0725], ["N", 0.1667, 0.8333, 0.0725], ["N", 0.0, 0.0, 0.0725], ["N", 0.1667, 0.3333, 0.0725], ["N", 0.3333, 0.6667, 0.0725], ["N", 0.3333, 0.1667, 0.0725], ["N", 0.5, 0.5, 0.0725], ["N", 0.6667, 0.8333, 0.0725], ["N", 0.5, 0.0, 0.0725], ["N", 0.6667, 0.3333, 0.0725], ["N", 0.8333, 0.6667, 0.0725], ["N", 0.8333, 0.1667, 0.0725], ["Ga", 0.0, 0.5, 0.1163], ["Ga", 0.1667, 0.8333, 0.1163], ["Ga", 0.0, 0.0, 0.1163], ["Ga", 0.1667, 0.3333, 0.1163], ["Ga", 0.3333, 0.6667, 0.1163], ["Ga", 0.3333, 0.1667, 0.1163], ["Ga", 0.5, 0.5, 0.1163], ["Ga", 0.6667, 0.8333, 0.1163], ["Ga", 0.5, 0.0, 0.1163], ["Ga", 0.6667, 0.3333, 0.1163], ["Ga", 0.8333, 0.6667, 0.1163], ["Ga", 0.8333, 0.1667, 0.1163], ["N", 0.1667, 0.6667, 0.1306], ["N", 0.3333, 1.0, 0.1306], ["N", 0.1667, 0.1667, 0.1306], ["N", 0.3333, 0.5, 0.1306], ["N", 0.5, 0.8333, 0.1306], ["N", 0.5, 0.3333, 0.1306], ["N", 0.6667, 0.6667, 0.1306], ["N", 0.8333, 1.0, 0.1306], ["N", 0.6667, 0.1667, 0.1306], ["N", 0.8333, 0.5, 0.1306], ["N", 0.0, 0.8333, 0.1306], ["N", 1.0, 0.3333, 0.1306], ["Ga", 0.1667, 0.6667, 0.1744], ["Ga", 0.3333, 1.0, 0.1744], ["Ga", 0.1667, 0.1667, 0.1744], ["Ga", 0.3333, 0.5, 0.1744], ["Ga", 0.5, 0.8333, 0.1744], ["Ga", 0.5, 0.3333, 0.1744], ["Ga", 0.6667, 0.6667, 0.1744], ["Ga", 0.8333, 1.0, 0.1744], ["Ga", 0.6667, 0.1667, 0.1744], ["Ga", 0.8333, 0.5, 0.1744], ["Ga", 0.0, 0.8333, 0.1744], ["Ga", 1.0, 0.3333, 0.1744], ["N", 0.0, 0.5, 0.1888], ["N", 0.1667, 0.8333, 0.1888], ["N", 0.0, 0.0, 0.1888], ["N", 0.1667, 0.3333, 0.1888], ["N", 0.3333, 0.6667, 0.1888], ["N", 0.3333, 0.1667, 0.1888], ["N", 0.5, 0.5, 0.1888], ["N", 0.6667, 0.8333, 0.1888], ["N", 0.5, 0.0, 0.1888], ["N", 0.6667, 0.3333, 0.1888], ["N", 0.8333, 0.6667, 0.1888], ["N", 0.8333, 0.1667, 0.1888], ["Ga", 0.0, 0.5, 0.2326], ["Ga", 0.1667, 0.8333, 0.2326], ["Ga", 0.0, 0.0, 0.2326], ["Ga", 0.1667, 0.3333, 0.2326], ["Ga", 0.3333, 0.6667, 0.2326], ["Ga", 0.3333, 0.1667, 0.2326], ["Ga", 0.5, 0.5, 0.2326], ["Ga", 0.6667, 0.8333, 0.2326], ["Ga", 0.5, 0.0, 0.2326], ["Ga", 0.6667, 0.3333, 0.2326], ["Ga", 0.8333, 0.6667, 0.2326], ["Ga", 0.8333, 0.1667, 0.2326], ["N", 0.1667, 0.6667, 0.2469], ["N", 0.3333, 1.0, 0.2469], ["N", 0.1667, 0.1667, 0.2469], ["N", 0.3333, 0.5, 0.2469], ["N", 0.5, 0.8333, 0.2469], ["N", 0.5, 0.3333, 0.2469], ["N", 0.6667, 0.6667, 0.2469], ["N", 0.8333, 1.0, 0.2469], ["N", 0.6667, 0.1667, 0.2469], ["N", 0.8333, 0.5, 0.2469], ["N", 0.0, 0.8333, 0.2469], ["N", 1.0, 0.3333, 0.2469], ["H", 0.3333, 1.0, 0.2698], ["H", 0.1667, 0.1667, 0.2698], ["H", 0.3333, 0.5, 0.2698], ["H", 0.5, 0.8333, 0.2698], ["H", 0.6667, 0.6667, 0.2698], ["H", 0.6667, 0.1667, 0.2698], ["H", 0.8333, 0.5, 0.2698], ["H", 0.0, 0.8333, 0.2698], ["H", 1.0, 0.3333, 0.2698], ["O", 0.3268, 0.1379, 0.7852], ["O", 0.3053, 0.6516, 0.6691], ["Hf", 0.1967, 0.2647, 0.8774], ["O", 0.3988, 0.649, 0.7822], ["O", 0.8249, 0.1632, 0.9073], ["Zn", 0.8234, 0.3187, 0.6887], ["Hf", 0.9208, 0.407, 0.803], ["O", 0.531, 0.892, 0.9076], ["O", 0.6864, 0.2782, 0.7303], ["O", 0.5747, 0.4161, 0.7902], ["Hf", 0.1556, 0.0121, 0.9356], ["O", 0.1312, 0.0998, 0.7234], ["O", 0.4219, 0.6209, 0.8963], ["O", 0.1447, 0.3809, 0.9057], ["Hf", 0.5687, 0.7379, 0.7569], ["Zn", 0.6141, 0.1344, 0.8215], ["Hf", 0.8149, 0.1066, 0.8629], ["Hf", 0.0628, 0.708, 0.7621], ["O", 0.8361, 0.1725, 0.9623], ["O", 0.343, 0.141, 0.6704], ["O", 0.1717, 0.3398, 0.6679], ["O", 0.1549, 0.6823, 0.9082], ["O", 0.7237, 0.2361, 0.7878], ["O", 0.8238, 0.9549, 0.883], ["O", 0.6777, 0.8168, 0.67], ["O", 0.8906, 0.4265, 0.9095], ["Hf", 0.9755, 0.6485, 0.6923], ["O", 0.8388, 0.5338, 0.7748], ["Zn", 0.6869, 0.6757, 0.9411], ["O", 0.4475, 0.2642, 0.7305], ["O", 0.9131, 0.6268, 0.882], ["O", 0.4538, 0.7304, 0.7201], ["Zn", 0.3296, 0.4992, 0.6907], ["O", 0.7922, 0.5571, 0.7152], ["Hf", 0.9407, 0.9283, 0.7465], ["O", 0.0324, 0.0311, 0.6702], ["O", 0.2707, 0.661, 0.8441], ["O", 0.8338, 0.6476, 0.9585], ["O", 0.838, 0.682, 0.6665], ["O", 0.1041, 0.8678, 0.8476], ["O", 0.0736, 0.5405, 0.773], ["Hf", 0.6474, 0.4277, 0.7473], ["O", 0.8245, 0.7644, 0.8385], ["Zn", 0.7127, 0.847, 0.819], ["Hf", 0.3459, 0.8005, 0.6998], ["Hf", 0.3243, 0.5011, 0.9337], ["O", 0.7996, 0.2882, 0.8454], ["O", 0.6852, 0.7036, 0.788], ["O", 0.335, 0.6769, 0.9546], ["O", 0.6149, 0.039, 0.7165], ["Hf", 0.3385, 0.8488, 0.9276], ["O", 0.0117, 0.8292, 0.9159], ["O", 0.5975, 0.2163, 0.894], ["Zn", 0.0981, 0.4223, 0.7469], ["Hf", 0.7617, 0.1419, 0.7517], ["O", 0.0748, 0.0799, 0.7784], ["O", 0.2119, 0.8439, 0.7871], ["O", 0.8547, 0.1579, 0.6696], ["Hf", 0.542, 0.5361, 0.8789], ["O", 0.9973, 0.4989, 0.9593], ["O", 0.9562, 0.2549, 0.7763], ["O", 0.1037, 0.4128, 0.8185], ["O", 0.5182, 0.9859, 0.9584], ["Hf", 0.4146, 0.2882, 0.8178], ["Zn", 0.717, 0.9752, 0.6932], ["Hf", 0.9668, 0.6277, 0.9282], ["Hf", 0.1503, 0.9672, 0.8063], ["O", 0.8807, 0.0612, 0.7274], ["O", 0.3266, 0.8634, 0.8767], ["O", 0.2837, 0.3537, 0.7906], ["O", 0.6934, 0.8485, 0.9581], ["O", 0.1389, 0.8171, 0.668], ["O", 0.7533, 0.7996, 0.728], ["O", 0.6449, 0.4712, 0.8466], ["Hf", 0.7524, 0.401, 0.8769], ["O", 0.3266, 0.9727, 0.716], ["O", 0.708, 0.7027, 0.8978], ["O", 0.9536, 0.5757, 0.8281], ["O", 0.1874, 0.8477, 0.9578], ["O", 0.1577, 0.3664, 0.9605], ["O", 0.0232, 0.8278, 0.7232], ["Hf", 0.3196, 0.5403, 0.8175], ["O", 0.9454, 0.3117, 0.7184], ["O", 0.8586, 0.043, 0.8212], ["O", 0.4595, 0.1531, 0.8369], ["O", 0.1936, 0.1517, 0.8337], ["Hf", 0.4998, 0.2684, 0.9282], ["O", 0.0217, 0.2267, 0.8571], ["Hf", 0.0345, 0.2054, 0.6979], ["O", 0.3658, 0.4098, 0.8478], ["Hf", 0.6761, 0.6521, 0.6953], ["O", 0.2164, 0.3657, 0.7264], ["O", 0.0197, 0.0192, 0.9613], ["O", 0.5275, 0.6801, 0.8409], ["Hf", 0.4625, 0.7905, 0.8668], ["O", 0.9655, 0.4954, 0.668], ["Hf", 0.9734, 0.3282, 0.9333], ["Hf", 0.6893, 0.0041, 0.9363], ["O", 0.6367, 0.4526, 0.9059], ["O", 0.6682, 0.9434, 0.7689], ["O", 0.5016, 0.5203, 0.6707], ["Hf", 0.7654, 0.6025, 0.8106], ["O", 0.4953, 0.5237, 0.9574], ["O", 0.6053, 0.9779, 0.8463], ["O", 0.142, 0.6793, 0.7203], ["O", 0.3255, 0.186, 0.9586], ["Hf", 0.1174, 0.7047, 0.8615], ["Hf", 0.1782, 0.9926, 0.6922], ["Hf", 0.2786, 0.243, 0.7529], ["O", 0.6298, 0.3063, 0.9598], ["Hf", 0.9002, 0.8294, 0.8795], ["O", 0.5604, 0.5471, 0.7335], ["Hf", 0.5155, 0.1458, 0.702], ["Hf", 0.0505, 0.2045, 0.8108], ["O", 0.4662, 0.9638, 0.6696], ["Zn", 0.4297, 0.0649, 0.8751], ["O", 0.1286, 0.0891, 0.8976], ["O", 0.6482, 0.2838, 0.6698], ["O", 0.3804, 0.365, 0.9058], ["O", 0.9687, 0.817, 0.7825], ["O", 0.3544, 0.0435, 0.9174]]}, "definitions": "The barrier for holes is the channel's valence edge less the insulator's, and that for electrons is the insulator's conduction edge less the channel's. By our own rule, the glass's valence edge passes over one filled level for every 20 anions, which in oxides usually puts it 0.2 to 0.7 eV under the highest, and with nitrogen can put it further. Its conduction edge passes over up to as many empty levels that are spread over fewer than ten atoms.", "run_times": ["r²SCAN and HSE06 on the channel's crystal (4 atoms): 11 s on 16 vCPUs (Intel Xeon).", "melt, quench and vibrations of the glass with PET-MAD, 6 runs (98 atoms): 1,571 to 3,430 s each on 4 vCPUs (AMD EPYC).", "r²SCAN relaxation of the glass in the DFT code, 6 runs (98 atoms): 182 to 268 s each on 16 vCPUs (AMD EPYC, Intel Xeon).", "levels of the glass in the DFT code, once with HSE06 and twice with dielectric-dependent PBE0, 6 runs (98 atoms): 404 to 908 s each on 16 vCPUs (AMD EPYC, Intel Xeon).", "melt and quench of the insulator on the channel with PET-MAD, 10 runs (289 atoms): 1,062 to 3,374 s each on 16 vCPUs (AMD EPYC, Intel Xeon).", "r²SCAN relaxation of the stack in the DFT code, 10 runs (379 atoms): 439 to 1,462 s each on 16 vCPUs (AMD EPYC, Intel Xeon)."]}